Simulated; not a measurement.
{"formula": "RbAg4Cu3F12", "space_group": "Im-3", "property": "plasma frequency and Fermi velocity", "method": {"name": "r²SCAN+U (U = 3 eV on Cu)", "program": "The DFT code and BoltzTraP2 26.3.1", "known_error": "In our tests on 28 metals, its plasma frequencies missed the measured ones by 13% in the median and were mostly too high, most of all in the magnets Fe and FeSn, at 1.7 and 2.6 times the measured."}, "notes": ["BoltzTraP2 interpolated the bands from 119 irreducible k-points. The sums over the Fermi surface are at 300 K, without spin–orbit coupling. The plasma frequency is Drude's, unscreened. All electrons are taken to have one mean free path λ, which isn't calculated. Correlations that make electrons heavier are left out.", "These figures depend on the U, and this method can leave a real Mott insulator metallic.", "These are the figures of the magnetic order that is given, and can change much with that order.", "The remaining notes are on the crystal's structure and ground state.", "r²SCAN+U can choose the wrong magnetic order, or give one to a crystal that really has none."], "caution": "The crystal's structure or ground state is in some doubt; see the notes after the results.", "values": {"plasma_frequency_eV": 1.19, "rms_fermi_velocity_1e5_m_per_s": 1.62, "resistivity_times_mean_free_path_1e-16_ohm_m2": 58.0, "spin_polarisation_of_current_percent": -100}, "structure": {"cell": {"a": 8.361}, "sites": [["Rb", "2a", 0, 0, 0], ["Ag", "8c", 0.25, 0.25, 0.25], ["Cu", "6b", 0, 0.5, 0.5], ["F", "24g", 0, 0.1573, 0.3372]], "relaxed_in": "r²SCAN+U (U = 3 eV on Cu)", "starting_structure": "a calculated one from the Alexandria database"}, "ground_state": {"method": "r²SCAN+U", "program": "dft", "energy_above_hull_meV_per_atom": 40, "magnetic_order": "ferromagnetic"}, "notes_on_the_results": {"notes": ["The mean plasma frequency is 0.02 eV for the majority spin and 1.19 eV for the minority spin, which add in squares. In these sums the two spins have 0.00 and 0.30 states per eV and atom. With one relaxation time, the current's spin polarisation is 100%, in favour of the minority spin.", "The remaining notes are on the crystal's structure and ground state.", "The ground state's Fermi level lies about 0.2 eV below a gap of about 1.6 eV, with 1 hole between them for every 20 atoms. A functional without exact exchange, or a high symmetry, can spread out a carrier that the real crystal traps.", "The crystal comes out as a metal with its U, which suits insulators: a U favours moments, and an order of charges or orbitals that would open a gap can be missed."]}, "run_times": {"this_property": ["r²SCAN+U single point with band energies, 5 runs (20 atoms, 7×7×7 k-mesh, spin-polarised): from 10 s (bands at 45 k-points) to 77 s (bands at 320 k-points) on 16 vCPUs, summing to 2.8 min.", "BoltzTraP2, band interpolation and Boltzmann transport, 3 runs (20 atoms, 10 bands): from 5 s (23 irreducible k-points) to 5 s (119 irreducible k-points) on 4 vCPUs (AMD EPYC), summing to 15 s.", "Together these used 46 vCPU-minutes."]}}